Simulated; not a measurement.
{"step": "cyclo[CCH(O)CH2CH2CHCH]* → cyclo[CCH(O)CH2CHCHCH]* + H*", "face": "Ru(10-11)", "about": "Part of a network of reactions for the thermal atomic layer deposition of Ru on itself. The slab was cut from the crystal at rev-vdW-DF2's lattice (a = 2.711, c = 4.276 Å), and is 6.5 Å thick, with its lowest 50% of atoms held. In rev-vdW-DF2 its surface energy is 10% above that of the lowest face that was tried, (0001). In rev-vdW-DF2's tests of this slab with Cl, CO and an adatom, a finer k-mesh than the energies' moved an energy of adsorption by up to 0.02 eV (1.0%), a wider cell (where the site was the same) by 0.008 eV (0.4%), and more held layers by 0.09 eV (4.8%), where the percentages are of those energies' mean size.", "method": "Plane-wave PAW DFT in our DFT code. rev-vdW-DF2 made the structures and vibrations, from starts that learned potentials proposed, and r²SCAN+rVV10, optB88-vdW and RPBE are single points on those structures. optB88-vdW is close kin to rev-vdW-DF2, so their agreement shows little, and RPBE has no dispersion, so it binds large fragments too weakly. A star marks what is adsorbed. Each fragment is alone in its cell on a clean face, where a film that grows is crowded and rough. Energies are electronic, with no zero-point energy unless they say so. The slab is Ru56, with its lowest 28 atoms held, in a cell of 0.93 nm² by 25 Å, with a dipole correction. Its k-mesh is 2×2 shifted for structures and 3×3 for energies, which are extrapolated from a Gaussian smearing of 0.2 eV. Each energy had a search for lower electronic states. rev-vdW-DF2's also tested for a magnet, and the other methods have spin only where it found one. Wavenumbers are with the slab held still, so by the reduced mass the stretch of a bond to one of its atoms is too low, by up to about half where that atom is much the lighter. Reactants and products are each at their lowest found, and apart, from runs that aren't among those timed here. Atoms count as bonded within 1.22 times the sum of their covalent radii plus 0.1 Å, and hollows of different stacking aren't told apart.", "search": "The learned potential PET-MAD began 18 scans and 40 guesses with the bonds half made, and refined the lowest, which it also tried at 24 other places. Another learned potential climbed from 32 copies of the lowest tops. DFT tried 1 of the lowest paths, and a lower one may exist. Moves between sites and conformers are taken to be faster than the step. One calculator jumped between all these structures, which is the likely cause of any warning on its trajectory's energy.", "known_errors": ["Against 15 barriers of small molecules on Ru, Rh, Ir and NiAl, derived from measurements (three are those of functionals that match molecular beams, one of them RPBE), the mean absolute error was 0.41 eV (46% of the mean size) in rev-vdW-DF2, 0.50 (55%) in r²SCAN+rVV10, 0.35 (39%) in optB88-vdW and 0.16 (18%) in RPBE. On average rev-vdW-DF2 put the 7 from the gas 0.56 eV (77%) too low, the 5 splittings on the surface 0.29 eV (31%) too low and the 3 recombinations 0.28 eV (22%) too high. In rev-vdW-DF2, 29 differences between them of over 0.2 eV (0.87 on average) were 58% off, and 86% had the right sign. So rev-vdW-DF2 missed our pass mark (0.2 eV and 25%, with differences under 50% off and 85% right in sign). RPBE met it. Trends between faces are barely tested. No measured case had a halogen, a precursor or a large ligand, or was on Mo or a silicide.", "A random 162 steps were searched again on PET-MAD alone, about three times as hard and from another seed. In rev-vdW-DF2 its top was over 0.1 eV lower (about 14% of a typical barrier) in 24, and that much higher in 11. Only 10 of the lower ones were converged saddles that lead to the products, and those were at most 0.5 eV lower.", "As a test of the program alone, VASP made r²SCAN+rVV10 single points on the same structures for 1099 steps of smaller fragments without spin. Its barriers differed from our DFT code's by a mean 0.004 eV (0.6% of their mean size), and by at most 0.03."], "outcome": "The top is a saddle that was converged on DFT's forces, with a negative curvature along its mode. DFT relaxations from its two sides gave the structures before and after it. Those could stop at 0.05 eV/Å, so either may be a shelf and no true minimum.", "top_above_the_reactants_eV": {"rev-vdW-DF2": 0.3, "r²SCAN+rVV10": 0.3, "optB88-vdW": 0.38, "RPBE": 0.4, "range": "0.10 eV, 29% of their mean size (0.08 eV without RPBE)"}, "reaction_energy_eV": {"rev-vdW-DF2": -0.46, "r²SCAN+rVV10": -0.5, "optB88-vdW": -0.39, "RPBE": -0.32, "range": "0.18 eV, 43% of their mean size (0.11 eV without RPBE)", "signs": "agree"}, "rates": {"about": "By transition-state theory, at kT/h over the highest in free energy of the top and the two sides, with no tunnelling, diffusion or count of equivalent paths. Where two fragments meet, a constant is per site, and is to be multiplied by both coverages. The adsorbate's atoms vibrate harmonically on a rigid slab, with imaginary modes and those under 50 cm⁻¹ raised to that, which understates the entropy of what is loosely bound.", "°C": [200, 300, 400], "forward": {"rev-vdW-DF2_zero_point_change_to_the_top_eV": -0.13, "rev-vdW-DF2_prefactor_over_the_top_at_300_°C_per_s": "1.2e+13", "log10_rate_constant_per_s": {"rev-vdW-DF2": [11.2, 11.6, 11.9], "r²SCAN+rVV10": [11.2, 11.6, 11.9], "optB88-vdW": [10.4, 10.9, 11.3], "RPBE": [10.1, 10.7, 11.1], "range": [1.1, 0.9, 0.8], "range_without_RPBE": [0.8, 0.7, 0.6]}}, "backward": {"rev-vdW-DF2_zero_point_change_to_the_top_eV": -0.01, "rev-vdW-DF2_prefactor_over_the_top_at_300_°C_per_s": "1.7e+13", "log10_rate_constant_per_s": {"rev-vdW-DF2": [5.1, 6.6, 7.6], "r²SCAN+rVV10": [4.7, 6.2, 7.3], "optB88-vdW": [5.0, 6.5, 7.6], "RPBE": [5.5, 6.9, 7.9], "range": [0.8, 0.7, 0.6], "range_without_RPBE": [0.4, 0.4, 0.3]}}}, "in_rev-vdW-DF2": {"apart": {"cyclo[CCH(O)CH2CH2CHCH]*": "O to 2 Ru; C to 2 Ru (×2); C to 1 Ru; H to 1 Ru", "H*": "H to 3 Ru", "cyclo[CCH(O)CH2CHCHCH]*": "O to 2 Ru; C to 2 Ru; C to 1 Ru (×3)"}, "along_the_path": {"before": {"eV_against_the_top_on_the_structures_mesh": -0.31, "parting_C9–H11_Å": 1.15, "bonded": "O to 2 Ru; C to 2 Ru (×2); C to 1 Ru; H to 1 Ru"}, "top": {"eV_against_the_top_on_the_structures_mesh": 0.0, "parting_C9–H11_Å": 1.5, "bonded": "O to 2 Ru; C to 2 Ru; C to 1 Ru (×3); H to 1 Ru"}, "after": {"eV_against_the_top_on_the_structures_mesh": -0.66, "parting_C9–H11_Å": 2.77, "bonded": "O to 2 Ru; C to 2 Ru; C to 1 Ru (×3); H to 2 Ru"}}, "at_the_top": {"bonds_to_the_slab_Å": {"O1–Ru(s)": [2.08, 2.09], "C4–Ru(s)": [2.08, 2.11], "C5–Ru(s)": [2.19], "C7–Ru(s)": [2.26], "C9–Ru(s)": [2.32], "H11–Ru(s)": [1.69]}, "own_bonds_Å": {"O1–C2": 1.44, "C2–C4": 1.52, "C4–C5": 1.46, "C5–C7": 1.47, "C7–C9": 1.49, "C2–C12": 1.54, "C9–C12": 1.53}, "bader_charge_e": -1.04, "bader_charges_e": {"O1": -0.97, "C2": 0.48, "C4": -0.3, "C5": -0.15, "C7": -0.16, "C9": -0.1, "C12": 0.04}, "work_function_eV": {"clean": 5.2, "with_it": 4.22}, "d_band_centre_of_the_bonded_atoms_when_clean_eV": -1.38, "largest_move_of_a_slab_atom_Å": 0.17, "wavenumbers_cm-1": "907i 99 163 197 263 279 311 344 359 433 488 494 516 565 619 735 788 812 846 887 894 912 974 1025 1055 1069 1141 1146 1211 1248 1250 1271 1291 1314 1409 1829 2798 2845 2880 2925 2981 3003", "structure_Å": "O1 0.00 0.00 1.49; C2 0.20 -1.17 2.31; H3 -0.60 -1.15 3.07; C4 0.07 -2.45 1.50; C5 1.11 -3.46 1.68; H6 0.84 -4.52 1.84; C7 2.51 -3.06 1.92; H8 3.19 -3.79 2.39; C9 2.75 -1.64 2.30; H10 3.69 -1.52 2.86; H11 2.91 -0.40 1.46; C12 1.55 -1.05 3.05; H13 1.71 0.02 3.30; H14 1.46 -1.60 4.00; Ru(s) 1.10 0.11 -0.28; Ru(s) -1.54 0.12 0.11; Ru(s) 1.09 -2.61 -0.33; Ru(s) -1.50 -2.67 0.16; Ru(s) 3.38 -3.97 0.04; Ru(s) 3.40 -1.27 0.10"}}, "run_times": ["a search for a fragment's poses with the learned potential PET-MAD (70 atoms): 394 s on 16 vCPUs (Intel Xeon).", "a search for a step's saddles with the learned potential PET-MAD (70 atoms): 672 s on 16 vCPUs (Intel Xeon).", "rev-vdW-DF2 search for a saddle and its ends in our DFT code, with the learned potential PET-MAD choosing the steps (70 atoms): 800 s on 16 vCPUs (Intel Xeon).", "rev-vdW-DF2 relaxation of a slab in our DFT code (56 atoms): 27 s on 16 vCPUs (AMD EPYC).", "rev-vdW-DF2 single point on a slab in our DFT code, with a search for lower electronic states, 3 runs (56 to 70 atoms): 19 to 576 s each on 16 vCPUs (AMD EPYC, Intel Xeon).", "r²SCAN+rVV10 single point on a slab in our DFT code, with a search for lower electronic states, 2 runs (56 to 70 atoms): 107 to 563 s each on 16 vCPUs (AMD EPYC, Intel Xeon).", "optB88-vdW single point on a slab in our DFT code, with a search for lower electronic states, 2 runs (56 to 70 atoms): 65 to 68 s each on 16 vCPUs (Intel Xeon).", "RPBE single point on a slab in our DFT code, with a search for lower electronic states, 2 runs (56 to 70 atoms): 29 to 84 s each on 16 vCPUs (AMD EPYC, Intel Xeon).", "searches for saddles and their ends with a learned potential, and not DFT (70 atoms): 17 s on one shared H100.", "rev-vdW-DF2 force constants of an adsorbate by finite differences in our DFT code, 3 runs (70 atoms): 474 to 865 s each on 16 vCPUs (AMD EPYC, Intel Xeon)."]}